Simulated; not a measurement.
{"film": "amorphous In–Ga–Zn oxide (In:Ga:Zn = 2:1:3)", "defect": "one H in an oxygen vacancy", "method": "Plane-wave PAW DFT in VASP 6.6.1, with the potentials In_d, Ga_d_GW, Zn, O and H, at 450 eV, in a periodic amorphous cell of about 72 metal atoms, made self-consistent at the one k-point (¼, ¼, ¼). Each run begins with a rough one in PBEsol, which in a charged cell gives a BRMIX warning, as it starts from neutral atoms. Every run is a single point at a structure that r²SCAN relaxed in our DFT code, in a cell that a learned potential had quenched. A defect's structure is a minimum from a search about one site. It needn't be the lowest there, nor its charge the stable one. The cell has one defect for about 100 O, and a uniform background cancels any charge. Its O are matched to the perfect film's by the least movement, which also names any vacant site, and a distance from the defect is from the nearest of that site and its H. r²SCAN and LAK are meta-GGAs, and HSE06 is a screened hybrid. A hyperfine coupling, as ESR or ENDOR sees it, is between the cell's one unpaired electron and a nucleus, with the atoms at rest, scalar relativity and no spin–orbit coupling. It has an isotropic (Fermi contact) part and a dipolar one, and its principal values include both. The core's polarisation is included for O, and left out for the metals. The nuclear g-factors are 5.586 for ¹H, −0.758 for ¹⁷O, 1.231 for ¹¹⁵In, 1.344 for ⁶⁹Ga and 0.350 for ⁶⁷Zn, from PySCF's table. An atom's spin is that within its own sphere, so the atoms' spins add up to less than one, and H's small sphere holds only about 37% of a neutral H atom's. The spread is the share of the atoms over which the spin lies, by the participation ratio of their spins' sizes. The pattern's standard deviation is that in field of all the ESR lines together, resolved splittings included, from the couplings of all the cell's In, Ga and H, taken as those isotopes, over all directions, at a g of 2 and in a much greater field. It isn't one line's width, and where one nucleus gives most of it, ESR may see separate lines. In, Ga and Zn count as bonded to O within 2.65, 2.35 and 2.5 Å, and to H within 2.45, 2.2 and 2.25, and H to O within 1.3.", "film's_making": "The film is modelled by 7 cubic, periodic and stoichiometric cells of 162 atoms, with no surface and no hydrogen of their own. A learned potential cooled each from a melt, at 10 K/ps from 1,900 to 700 K, at no pressure. 3 more of this film's cells were dropped for beginning to crystallise. r²SCAN relaxed the cells to zero pressure, though a cube keeps a shear stress of about 1 GPa, and aged them: it put a vacancy (neutral, and +2) or a proton at each O, or a hydride beside each metal atom, relaxed, undid that and relaxed again, and kept any form that was over 0.04 eV lower with no O–O or metal–metal bond. A wider search can still find lower ones. A sputtered or ALD film isn't made so, and its structure may differ.", "known_errors": "Such a form is almost never the stable one, and many sites have none. Of about 2,100, 99% lay over the mean of the two neighbouring charges in HSE06, and a neutral H atom by 1.7 to 3.2 eV. In eight small radicals in r²SCAN, each element's largest principal values were on average within 3% of those of PySCF with all electrons. In another, whose spin lies in a p orbital of O, r²SCAN's isotropic part there was 50% too large, and HSE06's 4%. At a Zn with spin in its d shell, the core's term that is left out can exceed the isotropic coupling. In six defects' cells in r²SCAN, four k-points moved the largest isotropic coupling by at most 3%, though in three the gap closed, so a larger cell, which wasn't tried, might not hold the electron so. LAK's and HSE06's values are at r²SCAN's structure, and would differ at their own. No second code has repeated a film.", "lab_check": "Against the largest principal values at ten nuclei, of interstitial Zn in ZnSe, H in CaF₂, muonium in MgO and the radicals ZnH, GaO and InO, HSE06's median miss was 5%, with eight within 30%, which passes our bars of 15% and three quarters. r²SCAN's was 5%, and LAK's 6%. But the only Ga and In among them, in GaO and InO, were 46 and 68% too small in HSE06, 30 and 44% in r²SCAN, and 10 and 12% in LAK. We found no measured coupling of a vacancy, or in a film.", "series": "Hyperfine couplings: single H atoms in oxygen vacancies in amorphous In–Ga–Zn oxide (In:Ga:Zn = 2:1:3)", "cell": {"name": "cell 7, site 80", "atoms_with_no_defect": "In24 Ga12 Zn36 O90", "side_Å": 12.76, "film's_density_g/cm³": 6.06}, "charge": "0", "hydrogen_is": "H on metal", "metals_about_the_vacant_site_in_the_perfect_film": "In2GaZn", "atoms_within_4_Å_of_the_defect_or_described_below,_by_their_numbers_in_this_cell,_xyz_in_Å": "the vacant site: 0.63 -1.83 -0.88; H 161: 0.00 0.00 0.00; Ga 33: -1.13 -0.91 0.56; In 4: 1.32 -1.04 -2.25; In 16: 1.85 -2.46 0.33; Zn 65: 1.44 1.24 0.58; O 156: -0.36 -2.61 1.00; O 78: 1.60 1.09 -1.44; Zn 40: 0.31 -4.11 -1.98; O 100: -0.59 -0.72 -2.86; O 151: 2.18 -0.47 1.38; O 74: -1.61 1.77 -1.23; O 133: -0.16 2.49 1.16; O 146: -1.76 -0.43 2.20; O 91: 1.63 -4.51 -0.45; O 123: -2.62 -1.21 -0.50; O 98: -1.55 -3.57 -1.76; O 109: 0.93 -3.08 -3.53; Zn 50: -0.95 1.31 2.66; Zn 68: -2.19 -1.66 -2.35; In 13: 0.13 2.40 -2.38; Ga 34: -1.38 3.15 -0.07; O 82: 4.02 -2.12 -0.10; O 105: 3.29 -0.68 -2.91; In 22: -2.07 -3.83 0.26; O 85: 2.46 -3.21 2.19; Zn 64: 1.86 -1.36 3.08; O 83: 2.69 2.53 1.43; In 7: 4.86 -2.00 -2.06", "electrons": "one more than O²⁻, OH⁻, H⁻ and H₂ need", "spin's_spread": {"r²SCAN": 0.061, "LAK": 0.057, "HSE06": 0.051}, "atom_with_the_most_spin_in_its_sphere": {"r²SCAN": "In 4", "LAK": "In 4", "HSE06": "In 4"}, "nuclei,_which_are_any_H_and_the_atoms_with_the_most_spin_or_contact_density": [{"nucleus": "¹H of atom 161", "neighbours_(and_how_many_O_each_metal_has)": "Ga at 1.55 Å (3 O), Zn at 1.98 Å (4 O); nearest O at 2.41 and 2.62 Å", "spin_in_s,_p_and_d": {"r²SCAN": "0.009 0.000 0.000", "LAK": "0.009 0.000 0.000", "HSE06": "0.009 0.000 0.000"}, "isotropic_coupling_MHz": {"r²SCAN": 37.1, "LAK": 35.0, "HSE06": 33.9}, "principal_values_MHz": {"r²SCAN": [34.8, 35.5, 40.9], "LAK": [32.7, 33.3, 39.1], "HSE06": [31.3, 32.0, 38.3]}}, {"nucleus": "¹¹⁵In of atom 4", "neighbours": "O at 2.03, 2.10, 2.30 and 2.44 Å; nearest metal In at 2.99 Å", "from_the_defect_Å": 1.72, "in_the_perfect_film": "O at 2.02, 2.08, 2.10, 2.30 and 2.31 Å; nearest metal Zn at 3.24 Å", "moved_from_there_Å": 0.41, "spin_in_s,_p_and_d": {"r²SCAN": "0.071 0.085 0.012", "LAK": "0.075 0.097 0.010", "HSE06": "0.084 0.087 0.014"}, "isotropic_coupling_MHz": {"r²SCAN": 2145, "LAK": 2171, "HSE06": 2279}, "principal_values_MHz": {"r²SCAN": [2049, 2056, 2329], "LAK": [2068, 2074, 2371], "HSE06": [2177, 2182, 2476]}}, {"nucleus": "¹¹⁵In of atom 16", "neighbours": "O at 2.09, 2.20, 2.24, 2.27 and 2.31 Å; nearest metal Zn at 2.96 Å", "from_the_defect_Å": 1.83, "in_the_perfect_film": "O at 2.06, 2.06, 2.13, 2.19 and 2.21 Å; nearest metal Zn at 2.95 Å", "moved_from_there_Å": 0.33, "spin_in_s,_p_and_d": {"r²SCAN": "0.048 0.047 0.017", "LAK": "0.051 0.054 0.015", "HSE06": "0.056 0.049 0.017"}, "isotropic_coupling_MHz": {"r²SCAN": 1415, "LAK": 1386, "HSE06": 1534}, "principal_values_MHz": {"r²SCAN": [1352, 1357, 1537], "LAK": [1317, 1321, 1519], "HSE06": [1466, 1470, 1666]}}, {"nucleus": "¹⁷O of atom 91", "neighbours_(and_how_many_O_each_metal_has)": "Zn at 2.06 Å (4 O), In at 2.20 Å (5 O), In at 2.24 Å (5 O), In at 2.53 Å (6 O), In at 2.54 Å (6 O)", "from_the_defect_Å": 2.89, "in_the_perfect_film": "Zn at 2.10 Å (5 O), In at 2.19 Å (5 O), In at 2.21 Å (5 O), In at 2.48 Å (6 O), In at 2.53 Å (6 O)", "moved_from_there_Å": 0.11, "spin_in_s,_p_and_d": {"r²SCAN": "0.003 0.053 0.000", "LAK": "0.004 0.053 0.000", "HSE06": "0.004 0.053 0.000"}, "isotropic_coupling_MHz": {"r²SCAN": -29.9, "LAK": -31.9, "HSE06": -30.6}, "principal_values_MHz": {"r²SCAN": [-19.7, -19.8, -50.0], "LAK": [-22.4, -22.5, -50.8], "HSE06": [-20.2, -20.3, -51.3]}}, {"nucleus": "¹⁷O of atom 82", "neighbours_(and_how_many_O_each_metal_has)": "Zn at 1.99 Å (4 O), Zn at 2.01 Å (4 O), In at 2.13 Å (6 O), In at 2.24 Å (5 O)", "from_the_defect_Å": 3.48, "in_the_perfect_film": "Zn at 2.01 Å (4 O), Zn at 2.02 Å (4 O), In at 2.12 Å (6 O), In at 2.13 Å (5 O)", "moved_from_there_Å": 0.19, "spin_in_s,_p_and_d": {"r²SCAN": "0.003 0.049 0.000", "LAK": "0.003 0.049 0.000", "HSE06": "0.003 0.046 0.000"}, "isotropic_coupling_MHz": {"r²SCAN": -26.4, "LAK": -28.8, "HSE06": -26.6}, "principal_values_MHz": {"r²SCAN": [-16.8, -16.9, -45.4], "LAK": [-19.6, -19.8, -46.9], "HSE06": [-17.4, -17.5, -44.8]}}, {"nucleus": "¹¹⁵In of atom 7", "neighbours": "O at 2.11, 2.13, 2.18, 2.22, 2.27 and 2.36 Å; nearest metal In at 3.07 Å", "from_the_defect_Å": 4.39, "in_the_perfect_film": "O at 2.10, 2.12, 2.17, 2.22, 2.25 and 2.44 Å; nearest metal In at 3.07 Å", "moved_from_there_Å": 0.09, "spin_in_s,_p_and_d": {"r²SCAN": "-0.001 -0.001 0.000", "LAK": "-0.001 -0.001 0.000", "HSE06": "-0.001 -0.001 0.000"}, "isotropic_coupling_MHz": {"r²SCAN": -25.7, "LAK": -28.5, "HSE06": -24.0}, "principal_values_MHz": {"r²SCAN": [-25.1, -25.8, -26.3], "LAK": [-27.6, -28.6, -29.1], "HSE06": [-23.4, -24.0, -24.5]}}, {"nucleus": "⁶⁷Zn of atom 40", "neighbours": "O at 1.94, 1.95, 1.97 and 2.06 Å; nearest metal In at 3.06 Å", "from_the_defect_Å": 2.56, "in_the_perfect_film": "O at 1.97, 2.00, 2.02, 2.10 and 2.33 Å; nearest metal In at 3.13 Å", "moved_from_there_Å": 0.25, "spin_in_s,_p_and_d": {"r²SCAN": "-0.002 -0.002 0.005", "LAK": "-0.002 -0.002 0.005", "HSE06": "-0.002 -0.002 0.003"}, "isotropic_coupling_MHz": {"r²SCAN": -8.3, "LAK": -9.2, "HSE06": -7.0}, "principal_values_MHz": {"r²SCAN": [-7.1, -8.9, -8.9], "LAK": [-7.9, -9.8, -9.9], "HSE06": [-5.9, -7.5, -7.6]}}], "ESR_pattern's_standard_deviation_mT": {"whole": {"r²SCAN": 264.2, "LAK": 264.9, "HSE06": 282.4}, "without_the_nucleus_that_adds_most": {"r²SCAN": 145.6, "LAK": 142.6, "HSE06": 157.7}}, "run_times": ["r²SCAN single point with spin, and hyperfine couplings, in VASP (162 atoms): 2,206 s on 16 vCPUs (AMD EPYC).", "LAK single point with spin, and hyperfine couplings, in VASP (162 atoms): 3,339 s on 16 vCPUs (Intel Xeon).", "HSE06 single point with spin, and hyperfine couplings, in VASP (162 atoms): 3,033 s on 32 vCPUs (AMD EPYC)."]}